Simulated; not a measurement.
{"formula": "HfRhBi", "space_group": "F-43m", "property": "Seebeck coefficient against doping and temperature", "of": {"carriers": "electrons"}, "method": {"name": "Boltzmann equation at a constant relaxation time, on HSE06's bands with spin–orbit coupling, as our own script fitted them to its levels and r²SCAN's", "program": "The DFT code and BoltzTraP2 26.3.1", "known_error": "In our tests on 16 doped crystals with gaps under 1 eV in r²SCAN, it missed 66 measured coefficients by 20 μV/K in the median, and nine in ten by under 70."}, "notes": ["BoltzTraP2 interpolated the bands from 105 k-points that symmetry leaves distinct, and misses further points near the edges by about 2 meV.", "In an intermetallic compound of a transition metal, HSE06 can make the gap far too wide.", "Each mass is that of one parabolic band with as many electrons and the same conductivity or Seebeck coefficient. Those are of the electrons alone, and count the undoped crystal's own among them.", "While one sign of carrier conducts, the coefficient depends on how the relaxation time changes with energy, and not on its length. The second set of values has scattering in proportion to the density of states, which in doped crystals missed measurements by more, nearly always falling short, and sometimes had the wrong sign.", "Doping only moves the Fermi level in the static crystal's bands, which is crude at 10²¹ per cm³. Phonon drag and polarons are left out, and whether the crystal can be so doped or so heated isn't calculated.", "The remaining notes are on the crystal's structure and ground state.", "The ground state's two gaps alone don't show whether spin–orbit coupling has inverted the bands.", "Without spin–orbit coupling, the gap in r²SCAN of a compound of Pb, Bi or Po can be far wider than the real one, as it is in PbTe and Bi₂Te₃."], "caution": "Some of these results are doubtful; see the notes after them.", "structure": {"cell": {"a": 6.379}, "sites": [["Hf", "4a", 0, 0, 0], ["Rh", "4c", 0.25, 0.25, 0.25], ["Bi", "4b", 0.5, 0.5, 0.5]], "relaxed_in": "r²SCAN", "starting_structure": "a calculated one, made by putting other elements into a structure from the Materials Project or the Crystallography Open Database and relaxing it with the learned potential PET-OMat"}, "values": {"net_doping_per_cm3": [1e+18, 1e+19, 1e+20, 1e+21], "seebeck_coefficient_microvolt_per_K": {"300 K": [-330, -154, -57, -70], "600 K": [-445, -258, -129, -112], "900 K": [-387, -358, -213, -145]}, "seebeck_coefficient_with_scattering_by_density_of_states_microvolt_per_K": {"300 K": [-263, -94, -17, 22], "600 K": [-362, -174, -42, 14], "900 K": [-384, -237, -79, -4]}, "conductivity_over_relaxation_time_1e18_per_ohm_m_s": {"300 K": [0.087, 0.8, 5.7, 43], "600 K": [0.071, 0.68, 5.5, 42], "900 K": [0.08, 0.58, 5.1, 40]}, "undoped_seebeck_coefficient_microvolt_per_K": {"600 K": -119, "900 K": -51}, "undoped_seebeck_coefficient_with_scattering_by_density_of_states_microvolt_per_K": {"600 K": -534, "900 K": -332}, "undoped_conductivity_over_relaxation_time_1e18_per_ohm_m_s": {"600 K": 0.0023, "900 K": 0.051}, "undoped_carriers_of_each_sign_per_cm3": {"600 K": 2e+16, "900 K": 5e+17}, "fermi_level_above_the_conduction_band_bottom_eV": {"300 K": [-0.03, 0.04, 0.2, 0.47], "600 K": [-0.13, 0.0, 0.18, 0.45], "900 K": [-0.25, -0.08, 0.13, 0.42]}, "conductivity_mass_in_electron_masses": {"300 K": [0.32, 0.35, 0.5, 0.65], "600 K": [0.4, 0.42, 0.52, 0.67], "900 K": [0.48, 0.49, 0.56, 0.7]}, "seebeck_mass_in_electron_masses": {"300 K": [0.28, 0.3, 0.42, 2.4], "600 K": [0.34, 0.36, 0.53, 2.1], "900 K": [0.52, 0.55, 0.77, 1.9]}, "highest_power_factor_over_relaxation_time_1e10_W_per_m_K2_s": {"300 K": 21, "600 K": 53, "900 K": 84}, "doping_at_that_power_factor_per_cm3": {"300 K": 1e+21, "600 K": 1e+21, "900 K": 1e+21}, "seebeck_coefficient_at_that_power_factor_microvolt_per_K": {"300 K": -70, "600 K": -112, "900 K": -145}, "with_a_coefficient_of_at_least_100_microvolt_per_K": {"highest_power_factor_over_relaxation_time_1e10_W_per_m_K2_s": {"300 K": 1.9}, "doping_at_that_power_factor_per_cm3": {"300 K": 2e+19}, "seebeck_coefficient_at_that_power_factor_microvolt_per_K": {"300 K": -125}}, "gap_of_these_bands_eV": 0.76}, "ground_state": {"method": "r²SCAN", "program": "dft", "energy_above_hull_meV_per_atom": 0, "magnetic_order": "none"}, "notes_on_the_results": {"notes": ["The bands are r²SCAN's, corrected by a fit to HSE06's own levels at 49 k-points. Near the edges the fit misses a point that is left out of it by about 4 meV, on average.", "The bands have a gap of 0.76 eV, against a gap of 0.54 eV in r²SCAN with spin–orbit coupling.", "Within 0.3 eV of their bottom, the conduction bands have minima at Γ (one valley).", "The undoped crystal's own electrons and holes change the coefficient by 10 μV/K or more up to 10¹⁸ per cm³ at 900 K, and the second set's often at heavier doping and lower temperature too. Those values hang on the gap, and on giving electrons and holes the same relaxation time.", "The undoped values hang on the gap, and the coefficient above all on the assumption that electrons and holes have the same relaxation time. At 600 K they hold only for a perfect crystal, since a real one's defects can outnumber so few carriers. At 300 K the gap is too wide for the sums to give them.", "The highest power factor is sought among the dopings of 10¹⁷ to 10²¹ per cm³ that give the coefficient the carriers' own sign, and leave the Fermi level within 0.5 eV of the gap. At 300, 600 and 900 K it is still rising at one of those limits. At 300 K its coefficient is under 100 μV/K in size, so the carriers' own conduction of heat would leave a poor thermoelectric."]}, "run_times": {"this_property": ["r²SCAN+SOC single point with band energies, 8 runs (3 atoms, 7×7×7 k-mesh): from 10 s (bands at 29 k-points) to 20 s (bands at 26 k-points) on 4 vCPUs, summing to 1.9 min.", "Gaussian-process model of a hybrid's correction to the bands, 3 runs: 1 to 2 s each on 4 vCPUs (Intel Xeon), summing to 5 s.", "HSE06+SOC single point with band energies, 2 runs (3 atoms, 5×5×5 k-mesh, light settings): 40 s (bands at 17 k-points) and 49 s (bands at 22 k-points) on 16 vCPUs (AMD EPYC).", "BoltzTraP2, band interpolation and Boltzmann transport (3 atoms, 8 bands, 105 irreducible k-points): 12 s on 4 vCPUs (Intel Xeon).", "BoltzTraP2, band interpolation and search for valleys (3 atoms, 8 bands, 105 irreducible k-points): 11 s on 4 vCPUs (Intel Xeon).", "Together these used 33 vCPU-minutes."]}}